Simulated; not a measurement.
{"formula": "Ba2Pd6InSb", "space_group": "R-3m", "property": "relaxed structure and formation energy", "method": {"name": "r²SCAN", "program": "dft", "known_error": "On alloys and other crystals with few anions or none in our tests, it missed measured formation enthalpies by 0.05 eV per atom and volumes by 1.5% on average. Its competing phases and elements may have used any of our builds. Put on one zero, their energies agreed within 0.13 meV per atom in nine of ten, but about one magnetic run in fifty ended in another state."}, "notes": ["The values with spin–orbit coupling rest on a further run, with no atom moved. All the others leave it out.", "The hull is built from a list of measured and predicted phases of these elements, in the same method. Most of those were relaxed by a learned potential and then loosely by DFT, which in a few left the potential's cell as it was.", "In our tests the cohesive energies of 22 transition metals missed by 0.4 eV per atom on average, and a compound carries its elements' errors in proportion.", "The states at the Fermi level are averaged over about 0.1 eV.", "Our list of phases has no other structure of this formula, so none was compared."], "values": {"formation_energy_eV_per_atom": -0.625, "energy_above_hull_meV_per_atom": 80, "cohesive_energy_eV_per_atom": 3.99, "band_gap_eV": 0.0, "states_at_fermi_level_per_eV_per_atom": 0.22, "unenhanced_sommerfeld_coefficient_mJ_per_K2_per_mol_of_atoms": 0.51, "density_g_per_cm3": 7.73, "volume_Å3_per_atom": 24.69, "magnetic_order": "none", "formation_energy_with_spin_orbit_eV_per_atom": -0.62, "band_gap_with_spin_orbit_eV": 0.0, "states_at_fermi_level_with_spin_orbit_per_eV_per_atom": 0.22, "dimensions_of_bonding": 3, "is_polar": false, "nearest_neighbours_Å": {"Pd–Sb": 2.57, "Pd–In": 2.65, "Ba–Pd": 3.23}, "neighbours": {"Ba": "12 Pd (3 at 3.23, 6 at 3.68 and 3 at 3.94 Å), 1 Sb at 3.94 Å and 3 In at 4.12 Å [3 more Sb at 4.47 Å]", "Pd": "1 Sb at 2.57 Å, 1 In at 2.65 Å, 4 Pd (2 at 2.73 and 2 at 2.95 Å) and 4 Ba (1 at 3.23, 2 at 3.68 and 1 at 3.94 Å)", "In": "6 Pd at 2.65 Å and 6 Ba at 4.12 Å [distorted icosahedron]", "Sb": "6 Pd at 2.57 Å and 2 Ba at 3.94 Å [6 more Ba at 4.47 Å]"}, "lowest_mixture_of_other_formulas": [{"formula": "Pd3In", "space_group": "I4/mmm", "share_of_atoms": 0.4, "formation_energy_eV_per_atom": -0.503, "structure_is_from": "the Materials Project"}, {"formula": "BaPd2", "space_group": "Fd-3m", "share_of_atoms": 0.3, "formation_energy_eV_per_atom": -0.648, "structure_is_from": "the Materials Project"}, {"formula": "BaPdSb", "space_group": "P-6m2", "share_of_atoms": 0.3, "formation_energy_eV_per_atom": -1.031, "structure_is_by_analogy": true}], "energy_above_that_mixture_meV_per_atom": 80}, "structure": {"cell": {"a": 6.934, "c": 17.783}, "sites": [["Ba", "6c", 0, 0, 0.2782], ["Pd", "18h", 0.1313, 0.8687, 0.1196], ["In", "3a", 0, 0, 0], ["Sb", "3b", 0, 0, 0.5]], "relaxed_in": "r²SCAN", "before_relaxation": {"source": "a calculated one from the Alexandria database", "space_group": "C2/m", "cell": {"a": 12.168, "b": 6.942, "c": 7.364, "beta": 125.35}, "sites": [["Ba", "4i", 0.2778, 0, 0.8354], ["Pd", "4i", 0.2517, 0, 0.3685], ["Pd", "8j", 0.0486, 0.1983, 0.3522], ["In", "2a", 0, 0, 0], ["Sb", "2d", 0, 0.5, 0.5]]}}, "notes_on_the_results": {"notes": ["DFT reaches this structure both by itself and after a learned potential has taken the relaxation's first steps. No distortion of lower symmetry was looked for, except any that an order of spins or orbitals brings, so the crystal may be unstable against one.", "The crystal's relaxation began in space group C2/m with 10 atoms in the primitive cell, and ended within 0.03 Å of the higher symmetry of space group R-3m.", "The formation energy is relative to bcc Ba, fcc Pd (ferromagnetic in r²SCAN, unlike the real metal; the moments lower that metal by about 10 meV per Pd atom), tetragonal In and rhombohedral Sb.", "No lower state came from starting with parallel spins.", "It has no gap, as the valence and conduction bands overlap, by at least 0.40 eV.", "With spin–orbit coupling it has no gap, as the valence and conduction bands overlap by at least 0.47 eV. Without it there is none, as they overlap by at least 0.40 eV. The two overlaps come from different k-points, so a change in them needn't all be the coupling's."]}, "run_times": {"relaxation_and_ground_state": ["The learned potential PET-MAD, first guess at the structure, which DFT may not use (10 atoms): 13 s on 4 vCPUs (AMD EPYC).", "r²SCAN single point, 3 runs (10 atoms): from 10 s (45 k-points, spin-polarised) to 14 s (5×5×5 k-mesh, light settings) on 4 vCPUs, summing to 35 s.", "r²SCAN single point, 2 runs (10 atoms, 5×5×5 k-mesh, spin-polarised, light settings): 7 to 8 s each on 16 vCPUs (AMD EPYC).", "r²SCAN relaxation, 4 runs (10 atoms): from 8 s (4×4×4 k-mesh, 4 steps) to 19 s (160 k-points, 9 steps) on 16 vCPUs (AMD EPYC), summing to 54 s.", "r²SCAN single point with band energies, 3 runs (10 atoms, 192 k-points): from 8 s (bands at 62 k-points) to 22 s (bands at 264 k-points) on 16 vCPUs (AMD EPYC), summing to 38 s.", "r²SCAN single point with density of states (10 atoms, 75 k-points, 600-point k-mesh for the density of states): 9 s on 16 vCPUs (AMD EPYC).", "r²SCAN+SOC single point with density of states (10 atoms, 75 k-points, 600-point k-mesh for the density of states): 2.2 min on 16 vCPUs (AMD EPYC).", "r²SCAN+SOC single point with band energies (10 atoms, 75 k-points, bands at 10 k-points): 11 s on 16 vCPUs (AMD EPYC).", "Together these used 73 vCPU-minutes."]}}